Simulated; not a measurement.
{"material": "amorphous Ti₃₇Zr₂₇B₂₀Si₁₆", "nominal_atomic_percent": {"B": 20.0, "Si": 16.0, "Ti": 37.0, "Zr": 27.0}, "how_its_cells_were_made": "The learned potential PET-MAD-S 1.6 cooled 6 melts of about 100 atoms (starting temperature 3500 to 3800 K) at 95 to 100 K/ps, with its pressure corrected to DFT's, to 45% of their starting temperature, and then to 300 K in a few ps. VASP, in r²SCAN at one k-point, without spin, then relaxed each glass's atoms and volume at 0 K. So fast a quench leaves more disorder than a real glass has, and the composition may really crystallise or unmix.", "cell": "Number 5 of 6. One cell's values scatter about the glass's.", "atoms_in_the_cell": {"B": 20, "Si": 16, "Ti": 37, "Zr": 27}, "structure": {"method": "A learned potential's quench, relaxed in r²SCAN by VASP.", "cubic_cell_side_angstrom": 11.646, "positions_angstrom": {"B": [[9.71, 9.46, 10.07], [8.72, 2.98, 1.54], [3.35, 3.12, 6.87], [6.66, 4.5, 7.64], [10.7, 9.11, 4.1], [0.52, 5.07, 4.42], [10.02, 2.83, 0.4], [3.43, 5.55, 4.26], [1.79, 6.28, 4.11], [9.49, 2.5, 6.15], [8.47, 10.67, 7.37], [11.43, 9.87, 5.61], [7.15, 9.35, 4.2], [6.93, 3.42, 1.39], [1.31, 1.31, 4.13], [4.29, 0.2, 9.1], [1.28, 9.36, 6.58], [7.35, 5.7, 4.7], [1.56, 4.72, 8.86], [1.74, 2.57, 6.51]], "Si": [[6.18, 6.68, 1.72], [0.75, 11.08, 1.5], [9.61, 7.32, 7.54], [4.13, 9.3, 3.29], [3.02, 7.05, 5.69], [6.57, 3.86, 9.61], [5.57, 2.04, 4.75], [0.33, 0.27, 8.71], [2.95, 3.23, 11.45], [11.43, 5.58, 8.11], [10.07, 6.6, 1.09], [1.73, 8.43, 10.61], [5.06, 9.96, 8.44], [9.73, 3.01, 10.0], [6.56, 6.33, 9.56], [7.05, 0.01, 1.63]], "Ti": [[0.98, 7.13, 1.05], [8.85, 5.19, 8.73], [8.17, 2.61, 8.04], [11.61, 10.32, 10.83], [9.55, 1.89, 3.97], [9.84, 0.66, 1.4], [4.85, 7.54, 7.55], [7.4, 2.03, 3.04], [2.68, 6.01, 11.17], [10.64, 9.15, 1.76], [3.6, 9.6, 5.97], [9.14, 9.19, 5.82], [6.32, 9.19, 1.97], [10.2, 0.29, 6.4], [6.73, 0.21, 8.53], [1.75, 4.77, 6.47], [4.92, 2.0, 10.19], [11.64, 1.57, 10.91], [7.46, 3.69, 5.58], [4.38, 0.45, 6.69], [7.87, 7.64, 0.05], [5.5, 2.63, 7.39], [5.74, 11.18, 3.95], [4.83, 5.0, 6.08], [8.06, 4.96, 2.7], [0.05, 2.81, 4.99], [6.47, 9.86, 6.31], [5.37, 4.69, 0.16], [10.97, 9.64, 7.94], [3.61, 7.01, 2.26], [8.61, 10.8, 3.49], [11.33, 6.87, 3.31], [2.79, 9.47, 1.02], [11.31, 11.42, 3.81], [7.26, 6.53, 6.78], [7.58, 0.83, 5.88], [8.49, 10.23, 0.06]], "Zr": [[8.42, 4.83, 11.51], [3.05, 2.87, 4.5], [7.7, 8.84, 8.86], [2.23, 4.67, 2.18], [11.3, 2.84, 7.89], [8.52, 7.63, 3.4], [0.15, 7.38, 5.91], [1.5, 9.01, 3.8], [4.73, 7.9, 10.82], [7.6, 1.81, 11.33], [2.44, 2.12, 8.8], [5.61, 7.47, 4.58], [2.02, 7.15, 8.31], [2.92, 11.61, 3.22], [0.15, 4.52, 10.9], [10.7, 7.4, 10.2], [2.66, 0.39, 11.32], [2.42, 10.2, 8.72], [5.53, 10.9, 11.1], [9.91, 5.06, 5.67], [5.39, 4.49, 3.2], [0.93, 2.11, 1.92], [1.46, 0.08, 6.17], [4.8, 1.89, 1.59], [4.09, 4.82, 8.89], [10.67, 4.24, 2.38], [9.39, 0.17, 9.39]]}}, "density": {"method": "The volume that VASP's r²SCAN gave after the learned potential's quench.", "known_error": "Against 31 measured amorphous metals it was 3% high on average, and its root-mean-square error in a change was 9%.", "g_per_cm3": 5.15}, "resistivity": {"method": "Calculated by the Kubo–Greenwood formula, in r²SCAN without spin, by our plane-wave PAW DFT code, at 500 eV on a shifted 3×3×3 mesh. The formula's delta function is broadened to a half-width of 0.1 eV at 1/e of its height. The conductivity is averaged over the axes. The structure is VASP's relaxed one, with no thermal motion, so the temperature enters only by the Fermi function. Spin–orbit coupling, localisation beyond the cell, and a real sample's impurities, voids and surfaces are left out.", "known_error": "It narrowly missed our bar on 93 measured amorphous metals with under 40% of Mn, Fe and Co. It was about 10% low on average, and the root-mean-square error of the logarithm was 26% (32% among films), against 53% for one constant. By a split made afterwards, the 71 that are based on transition metals give 21% against 28%, with 83% of clearly different pairs in the right order, where our bar is 85%. All ten that measure over 300 µΩ cm came out at 0.4 to 0.7 of that. Only one of the 93 held nitrogen, and none was a boride or phosphide of an early transition metal.", "cautions": ["Some of these results are doubtful; see the notes after them."], "at_300_k_microohm_cm": 219.0, "at_other_broadenings_microohm_cm": {"0.05 eV": 232.0, "0.2 eV": 211.0, "0.4 eV": 196.0}, "notes_on_the_results": {"cautions": ["In this cell, the program found no broadening at which the conductivity is level at 300 K.", "The ten checked alloys that were calculated at over 200 µΩ cm came out at 0.5 to 1.4 of their measured values, and mostly too low."]}}, "density_of_states": {"method": "Our sums over the same levels, in r²SCAN without spin, by our plane-wave PAW DFT code, each broadened by exp(−x²/s²) with s = 0.15 eV, and counting both spins.", "known_error": "It wasn't checked against measurements. A measured Sommerfeld coefficient is larger than the bare one, by the electrons' coupling to vibrations and spins.", "at_the_fermi_level_per_ev_and_atom": 0.71}, "run_times": ["r²SCAN ground state and Kubo–Greenwood sums in our DFT code (100 atoms): 173 s on 16 vCPUs (AMD EPYC)."]}